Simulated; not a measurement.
{"formula": "ZrNbAl", "space_group": "I4/mmm", "property": "Bader charges", "method": {"name": "r²SCAN, with Bader's analysis of the density", "program": "our DFT code", "known_error": "In our tests on over 100 crystals, our DFT code's and VASP's mean charges of an element differed by 0.01 e in the median, and by about 0.3 e at most, in perchlorates, where our DFT code's match a calculation with all the electrons."}, "notes": ["A Bader charge is not an oxidation state: in a salt it's usually smaller, and in an alloy it also counts how the atoms share the space.", "Our own script averages the atoms' charges, and gives any maximum of the density on a bond between two like atoms of a non-metal or metalloid to those atoms.", "Electrons between the atoms, as in an electride, count as an atom's unless the density has a maximum there."], "values": {"mean_charges_e": {"Zr": 1.15, "Nb": -0.08, "Al": -1.07}, "mean_basin_volumes_Å3": {"Zr": 17.7, "Nb": 19.3, "Al": 21.3}}, "structure": {"cell": {"a": 3.886, "c": 15.45}, "sites": [["Zr", "4e", 0, 0, 0.179], ["Nb", "4c", 0, 0.5, 0], ["Al", "4e", 0, 0, 0.3676]], "relaxed_in": "r²SCAN", "starting_structure": "a calculated one from the Alexandria database"}, "ground_state": {"method": "r²SCAN", "program": "our DFT code", "energy_above_hull_meV_per_atom": 49, "magnetic_order": "none"}, "run_times": {"this_property": ["Our DFT code, r²SCAN single point with Bader charges (6 atoms, 800 k-points): 15 s on 4 vCPUs (AMD EPYC)."]}}